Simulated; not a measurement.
{"formula": "La4ZnSi3", "space_group": "Pmm2", "property": "plasma frequency and Fermi velocity", "method": {"name": "r²SCAN", "program": "The DFT code and BoltzTraP2 26.3.1", "known_error": "In our tests on 28 metals, its plasma frequencies missed the measured ones by 13% in the median and were mostly too high, most of all in the magnets Fe and FeSn, at 1.7 and 2.6 times the measured."}, "notes": ["BoltzTraP2 interpolated the bands from 252 irreducible k-points. The sums over the Fermi surface are at 300 K, without spin–orbit coupling. The plasma frequency is Drude's, unscreened. All electrons are taken to have one mean free path λ, which isn't calculated. Correlations that make electrons heavier are left out.", "These are the figures of the magnetic order that is given, and can change much with that order.", "The remaining notes are on the crystal's structure and ground state.", "r²SCAN can give a metal moments that are too large, or that the real one lacks, and can choose the wrong order."], "caution": "The crystal's structure or ground state is in some doubt; see the notes after the results.", "structure": {"cell": {"a": 4.088, "b": 4.508, "c": 11.492}, "sites": [["La", "1a", 0, 0, 0], ["La", "1b", 0, 0.5, 0.4945], ["La", "1c", 0.5, 0, 0.2822], ["La", "1d", 0.5, 0.5, 0.7835], ["Zn", "1a", 0, 0, 0.7007], ["Si", "1b", 0, 0.5, 0.2056], ["Si", "1c", 0.5, 0, 0.5717], ["Si", "1d", 0.5, 0.5, 0.0766]], "relaxed_in": "r²SCAN", "starting_structure": "a calculated one from the Alexandria database"}, "values": {"plasma_frequency_eV": 1.99, "rms_fermi_velocity_1e5_m_per_s": 2.85, "resistivity_times_mean_free_path_1e-16_ohm_m2": 40.3, "lowest_plasma_frequency_eV": 0.46, "highest_plasma_frequency_eV": 3.13, "resistivity_times_mean_free_path_along_best_axis_1e-16_ohm_m2": 17.8, "resistivity_times_mean_free_path_along_worst_axis_1e-16_ohm_m2": 557}, "ground_state": {"method": "r²SCAN", "program": "dft", "energy_above_hull_meV_per_atom": 34, "magnetic_order": "antiferromagnetic", "kind_of_order_is_decided_in_this_method": false}, "notes_on_the_results": {"notes": ["The plasma frequency is 3.13 eV along a, 1.37 along b and 0.46 along c, with a root mean square of 1.99. On their own k-mesh, these sums have 0.49 states per eV and atom at the Fermi level.", "The resistivity times λ is 17.8 × 10⁻¹⁶ Ω m² along a, 61.1 along b and 557 along c, with a harmonic mean of 40.3.", "The remaining notes are on the crystal's structure and ground state.", "The magnetic order is undecided, since the lowest states are too close to rank with confidence."]}, "run_times": {"this_property": ["r²SCAN single point with band energies, 5 runs (16 atoms, 252 k-points, spin-polarised): from 77 s (bands at 51 k-points) to 3.2 min (bands at 320 k-points) on 16 vCPUs (AMD EPYC), summing to 11 min.", "BoltzTraP2, band interpolation and Boltzmann transport, 3 runs (16 atoms, 20 bands): from 4 s (51 irreducible k-points) to 4 s (252 irreducible k-points) on 4 vCPUs (AMD EPYC), summing to 12 s.", "Together these used 3.0 vCPU-hours."]}}